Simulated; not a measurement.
{"formula": "HgFe2Cl6", "space_group": "P2_1/c", "property": "Bader charges", "method": {"name": "r²SCAN+U+rVV10 (U = 2.5 eV on Fe), with Bader's analysis of the density", "program": "our DFT code", "known_error": "In our tests on over 100 crystals, our DFT code's and VASP's mean charges of an element differed by 0.01 e in the median, and by about 0.3 e at most, in perchlorates, where our DFT code's match a calculation with all the electrons."}, "notes": ["Sites are numbered by element in the order of the structure's list, and are given only where an element's atoms differ by 0.05 e or more.", "A Bader charge is not an oxidation state: in a salt it's usually smaller, and in an alloy it also counts how the atoms share the space.", "Our own script averages the atoms' charges, and gives any maximum of the density on a bond between two like atoms of a non-metal or metalloid to those atoms.", "The values leave out spin–orbit coupling.", "The remaining notes are on the crystal's structure and ground state.", "In our tests on five chlorides and bromides, the gap in r²SCAN with a U was up to 1.5 eV too narrow.", "r²SCAN+U+rVV10 can choose the wrong magnetic order, or give one to a crystal that really has none.", "With a U, an order of the d orbitals can distort a crystal far more than it really does."], "values": {"mean_charges_e": {"Hg": 0.57, "Fe": 1.5, "Cl": -0.59}, "charges_of_unlike_sites_e": {"Fe1": 1.65, "Fe2": 1.36, "Cl1": -0.54, "Cl2": -0.64, "Cl3": -0.63, "Cl4": -0.64, "Cl5": -0.59, "Cl6": -0.53}, "mean_basin_volumes_Å3": {"Hg": 28.6, "Fe": 11.2, "Cl": 30.2}}, "structure": {"cell": {"a": 6.063, "b": 9.671, "c": 16.785, "beta": 101.3}, "sites": [["Hg", "4e", 0.1569, 0.0851, 0.4952], ["Fe", "4e", 0.2191, 0.0693, 0.1649], ["Fe", "4e", 0.2931, 0.2069, 0.8362], ["Cl", "4e", 0.0139, 0.6555, 0.4405], ["Cl", "4e", 0.0853, 0.6647, 0.6466], ["Cl", "4e", 0.1657, 0.0509, 0.2965], ["Cl", "4e", 0.3523, 0.1934, 0.7027], ["Cl", "4e", 0.4442, 0.523, 0.3678], ["Cl", "4e", 0.4829, 0.2084, 0.4666]], "relaxed_in": "r²SCAN+U+rVV10 (U = 2.5 eV on Fe)", "starting_structure": "a calculated one from the Alexandria database"}, "ground_state": {"method": "r²SCAN+U+rVV10", "program": "our DFT code", "energy_above_hull_meV_per_atom": 123, "magnetic_order": "ferrimagnetic"}, "notes_on_the_results": {"notes": ["The basins leave out 4% of the cell, where the density is under 0.001 electrons per bohr³.", "The remaining notes are on the crystal's structure and ground state.", "The crystal's relaxation began in space group C2/c with 18 atoms in the primitive cell, and didn't keep that symmetry."]}, "run_times": {"this_property": ["Our DFT code, r²SCAN+U+rVV10 single point with Bader charges (36 atoms, 40 k-points, spin-polarised): 5.2 min on 16 vCPUs (Intel Xeon)."]}}